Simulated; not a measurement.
{"material": "amorphous SiO₂/largely crystalline HfO₂ with an oxide layer of 75% Sm and 25% P", "family": "dipole layers between amorphous silica and largely crystalline hafnia", "design": {"dopant": "Sm", "codopant": "P", "share": 25}, "added_cations_1e14_per_cm2": {"P": 1.81, "Sm": 5.44}, "method": "Learned potentials made this structure. NEP89 quenched the two films, and PET-MAD relaxed them, and then, with every mass set to 25 u, melted the middle of the stack at 5000 K, held it at 3200 K for 4.5 ps, cooled it to 1400 K in 9 ps and then to 100 K, and relaxed it. r²SCAN in our DFT code at 500 eV (PAW, Γ point, dipole correction) then relaxed it for up to 12 steps, towards 0.12 eV/Å. Atoms tagged 0 stayed where the potentials put them, and those tagged 2 moved as one body. The undoped stacks' and crystalline oxides' values were calculated beforehand in our DFT code, with the same PAW files. A threshold shift is the vacuum step of a blank, which is the same stack with a layer of HfO₂, less this stack's. The learned potential is poor for open 4f shells, so it melted Y in place of Sm, and only the DFT relaxation tells the two apart. There Sm is trivalent, with its 4f electrons held in the core, so their levels are left out of the gap. In trials with P alone, no chain of bonds joined the silica to the hafnia in 3 of 16 cells. The shift of such a cell is that of two separate faces with the oxide between them, and not of a bonded gate stack.", "check_against_measurements": "This method missed its check: for six elements, differences between mean shifts were 0.32 V off, where 0.25 was allowed and predicting no change gives 0.44. That supports a large change's direction, and not its size. The other quantities are unchecked. No measured shift was compared for P. No measured shift was compared for Sm.", "limits": "There is no silicon channel, gate metal or fixed charge, and the layer was put at the interface by hand. The potentials have no explicit long-range electrostatics. PET-MAD's energies favour large dipoles more than r²SCAN's do, so it probably exaggerates differences between layers. The slab's free faces can set its gap. The melt's height is fixed by an assumed volume for each oxide, which the added thickness mostly repeats.", "note": "This is one small glass. Its step scatters from glass to glass by 0.6 to 1.2 V, depending on the layer, so only the mean of many is a prediction. A state's shares are as our DFT code divides it among the atoms, and another division would give other shares.", "caution": "Some of these results are doubtful; see the notes after them.", "zero_of_the_shifts": "The blank only adds HfO₂ to HfO₂, which should shift nothing, yet its vacuum step lies 0.26 ± 0.05 V from that of the stack with no layer, for an unknown cause. So the zero of these shifts is unsure by about that much, and those from the blank were mostly more negative than the measured ones.", "threshold_shift_of_all_cells_V": {"mean": -0.531, "standard_error": 0.08, "cells": 126, "mean_from_the_stack_with_no_layer": -0.278}, "r2SCAN": {"vacuum_step_hafnia_less_silica_eV": -1.764, "slab_gap_eV": 4.382, "highest_filled_state_shares": {"Si": 0.02, "O": 0.95, "Hf": 0.01, "P": 0.0, "Sm": 0.02}, "lowest_empty_state_shares": {"Si": 0.0, "O": 0.4, "Hf": 0.6, "P": 0.0, "Sm": 0.0}, "threshold_shift_V": 0.148, "largest_force_left_eV_per_angstrom": 0.29, "dopants": {"P": {"effective_coordination_number": 3.95, "oxygen_bond_angstrom": 1.542, "share_of_its_oxygens_on_Si": 0.12, "share_of_its_oxygens_on_Hf": 0.38}, "Sm": {"effective_coordination_number": 5.32, "oxygen_bond_angstrom": 2.328, "share_of_its_oxygens_on_Si": 0.26, "share_of_its_oxygens_on_Hf": 0.7}}, "Si_O_Si_bridges": 43, "oxygens_on_one_Si": 10, "O_O_bonds": 0}, "structure_from_the_learned_potentials": {"cell_angstrom": [10.5, 10.5, 30.0], "elements": "Si O Si O O O O O O Si O O O O Si Si O Si O Si O O O O Si O Si Si O O Si O O Si Si Si O O O Si O Si O O O Si Si Si Si O O O O O O O O O O O Si Si O O Si O O Si O O O O Hf O O O O O O O O O O O Hf Hf Hf O Hf O O O O O Hf Hf O O Hf O Hf O O O Hf O O O O Hf Hf O O Hf O O O O Hf Hf O O Hf Hf O O Hf O O Hf O O O Hf Hf O O O Hf O Hf O Hf O O O P O O O Sm O O O O O Sm P O Sm O Sm Sm O Sm O", "tags": "1110101011001010111000011000011000001001101011011110011011100010000111001111212221121112122211122121222212112221222121112112111221111221122122221111111111111111111111", "positions_angstrom": [[7.302, 8.482, 13.553], [10.445, 0.897, 10.564], [3.784, 9.462, 11.342], [9.895, 1.526, 6.41], [5.794, 1.152, 11.244], [2.95, 8.216, 5.688], [6.124, 8.151, 14.637], [3.954, 6.67, 9.113], [10.012, 3.058, 12.121], [2.972, 3.155, 17.055], [7.539, 0.433, 5.642], [5.524, 9.154, 5.613], [0.192, 6.99, 16.818], [8.316, 4.594, 8.054], [7.146, 0.419, 11.584], [4.426, 3.384, 8.936], [4.113, 2.333, 13.054], [7.266, 4.471, 9.286], [1.688, 2.458, 10.849], [0.412, 2.685, 6.953], [1.203, 8.597, 7.599], [1.874, 0.763, 8.577], [1.94, 2.366, 6.537], [7.263, 5.782, 10.3], [8.155, 5.925, 11.686], [10.326, 4.081, 6.388], [7.068, 9.426, 6.083], [8.041, 10.284, 8.683], [0.317, 2.795, 8.582], [5.093, 8.853, 10.494], [0.511, 1.812, 11.833], [9.375, 7.399, 7.634], [2.1, 6.208, 7.182], [9.219, 7.242, 6.016], [4.06, 9.236, 6.343], [2.875, 1.327, 7.388], [4.184, 2.276, 16.357], [3.12, 4.274, 8.608], [8.546, 5.795, 5.691], [8.417, 3.115, 11.784], [6.875, 9.718, 12.631], [1.636, 7.568, 6.41], [7.768, 7.196, 12.674], [5.764, 4.244, 8.583], [7.852, 3.266, 10.252], [4.372, 1.841, 11.563], [8.265, 1.59, 6.519], [4.064, 8.255, 9.337], [0.515, 6.872, 10.817], [4.374, 3.056, 10.504], [7.757, 10.24, 10.254], [0.289, 7.352, 5.483], [3.415, 0.221, 6.344], [9.704, 5.974, 11.239], [2.766, 8.761, 10.233], [9.588, 9.929, 8.347], [7.919, 4.506, 12.503], [3.426, 0.536, 11.244], [8.021, 1.606, 12.285], [7.849, 1.303, 8.097], [10.303, 8.498, 8.397], [2.657, 5.803, 8.657], [1.504, 6.023, 9.812], [7.112, 9.356, 7.715], [8.732, 4.411, 6.51], [4.313, 8.902, 7.894], [8.168, 8.371, 5.482], [0.987, 1.695, 9.556], [1.004, 0.99, 13.123], [10.412, 8.094, 9.932], [4.19, 2.051, 8.033], [7.878, 3.098, 6.017], [5.996, 1.612, 17.004], [2.36, 8.351, 18.374], [7.594, 3.085, 20.518], [2.705, 10.301, 15.022], [0.785, 4.186, 24.517], [9.452, 8.526, 18.899], [4.286, 4.187, 24.517], [0.786, 9.436, 24.518], [9.538, 1.777, 22.508], [6.039, 5.764, 18.707], [2.633, 5.832, 18.994], [7.786, 9.435, 24.517], [2.774, 1.699, 20.321], [4.187, 9.328, 18.412], [7.854, 9.698, 19.205], [4.287, 9.435, 24.517], [6.071, 7.158, 20.376], [6.037, 9.752, 22.698], [6.035, 1.779, 22.508], [9.537, 9.752, 22.697], [4.362, 0.581, 20.884], [9.021, 5.914, 18.427], [4.219, 4.608, 19.221], [2.535, 8.285, 24.088], [4.283, 6.995, 24.455], [4.945, 10.219, 16.641], [9.537, 3.036, 24.09], [5.705, 3.158, 18.651], [4.287, 5.62, 22.987], [7.788, 4.186, 24.518], [7.789, 6.994, 24.458], [4.288, 1.745, 24.465], [2.411, 7.217, 20.397], [2.536, 4.504, 22.699], [2.821, 0.333, 18.826], [6.187, 0.628, 18.754], [9.537, 4.5, 22.695], [6.037, 3.035, 24.091], [9.537, 8.284, 24.089], [9.392, 0.706, 18.75], [0.786, 6.994, 24.462], [4.288, 0.373, 22.992], [2.531, 7.031, 22.504], [4.418, 5.814, 20.869], [0.787, 1.745, 24.463], [4.247, 8.272, 20.219], [4.153, 8.944, 15.094], [5.919, 1.907, 20.4], [2.538, 1.783, 22.51], [8.524, 9.206, 14.499], [9.548, 7.095, 20.374], [2.536, 3.037, 24.092], [1.629, 2.697, 16.272], [7.749, 8.342, 20.722], [7.664, 4.271, 18.917], [6.038, 4.503, 22.7], [6.037, 7.028, 22.506], [9.381, 1.913, 20.387], [0.689, 5.934, 20.872], [6.23, 8.482, 18.71], [7.812, 5.789, 20.736], [7.788, 0.37, 22.99], [0.786, 5.622, 22.988], [9.646, 3.367, 19.076], [0.806, 1.03, 20.669], [7.786, 1.744, 24.46], [0.788, 0.372, 22.991], [2.558, 7.718, 14.974], [7.789, 5.619, 22.988], [9.54, 7.028, 22.506], [6.036, 8.285, 24.088], [2.538, 9.756, 22.701], [4.243, 3.134, 20.69], [10.077, 4.6, 16.516], [8.356, 10.224, 15.722], [7.69, 2.942, 17.232], [8.318, 6.346, 16.102], [9.696, 0.406, 15.943], [2.398, 6.63, 16.895], [7.778, 0.571, 20.825], [3.663, 9.033, 12.896], [7.25, 0.781, 15.508], [0.82, 8.453, 20.608], [7.894, 9.354, 16.916], [2.637, 1.777, 14.453], [9.564, 5.977, 16.914], [3.525, 4.673, 16.95], [9.848, 2.493, 17.043], [1.085, 7.489, 12.181], [0.758, 9.792, 18.953], [6.591, 7.424, 16.827], [4.389, 7.772, 16.844], [1.445, 8.989, 13.575], [2.768, 3.011, 18.68]]}, "structure_after_r2SCAN": {"cell_angstrom": [10.5, 10.5, 30.0], "elements": "Si O Si O O O O O O Si O O O O Si Si O Si O Si O O O O Si O Si Si O O Si O O Si Si Si O O O Si O Si O O O Si Si Si Si O O O O O O O O O O O Si Si O O Si O O Si O O O O Hf O O O O O O O O O O O Hf Hf Hf O Hf O O O O O Hf Hf O O Hf O Hf O O O Hf O O O O Hf Hf O O Hf O O O O Hf Hf O O Hf Hf O O Hf O O Hf O O O Hf Hf O O O Hf O Hf O Hf O O O P O O O Sm O O O O O Sm P O Sm O Sm Sm O Sm O", "tags": "1110101011001010111000011000011000001001101011011110011011100010000111001111212221121112122211122121222212112221222121112112111221111221122122221111111111111111111111", "positions_angstrom": [[7.285, 8.341, 13.298], [10.342, 0.846, 10.468], [3.738, 9.44, 11.332], [9.895, 1.526, 6.41], [5.79, 0.996, 10.824], [2.95, 8.216, 5.688], [6.169, 7.822, 14.34], [3.954, 6.67, 9.113], [9.889, 2.862, 12.184], [3.152, 2.613, 16.655], [7.539, 0.433, 5.642], [5.524, 9.154, 5.613], [0.19, 6.763, 16.3], [8.316, 4.594, 8.054], [7.08, 0.346, 11.482], [4.426, 3.384, 8.936], [4.587, 2.163, 13.009], [7.26, 4.417, 9.248], [1.601, 2.34, 10.925], [0.412, 2.685, 6.953], [1.203, 8.597, 7.599], [1.874, 0.763, 8.577], [1.94, 2.366, 6.537], [7.23, 5.73, 10.216], [8.18, 5.828, 11.536], [10.326, 4.081, 6.388], [7.068, 9.426, 6.083], [8.041, 10.284, 8.683], [0.317, 2.795, 8.582], [5.056, 8.842, 10.491], [0.382, 1.63, 11.82], [9.375, 7.399, 7.634], [2.1, 6.208, 7.182], [9.219, 7.242, 6.016], [4.06, 9.236, 6.343], [2.875, 1.327, 7.388], [4.356, 1.719, 15.994], [3.12, 4.274, 8.608], [8.546, 5.795, 5.691], [8.325, 3.045, 11.766], [6.789, 9.704, 12.601], [1.636, 7.568, 6.41], [7.82, 7.186, 12.344], [5.764, 4.244, 8.583], [7.828, 3.208, 10.216], [4.541, 1.778, 11.474], [8.265, 1.59, 6.519], [4.045, 8.255, 9.325], [0.49, 6.806, 10.78], [4.357, 3.046, 10.507], [7.835, 10.131, 10.26], [0.289, 7.352, 5.483], [3.415, 0.221, 6.344], [9.72, 5.808, 11.084], [2.732, 8.797, 10.193], [9.588, 9.929, 8.347], [7.895, 4.475, 12.44], [3.434, 0.544, 11.401], [7.78, 1.587, 12.272], [7.849, 1.303, 8.097], [10.303, 8.498, 8.397], [2.657, 5.803, 8.657], [1.519, 5.998, 9.803], [7.112, 9.356, 7.715], [8.732, 4.411, 6.51], [4.313, 8.902, 7.894], [8.168, 8.371, 5.482], [0.946, 1.669, 9.552], [0.824, 0.701, 13.057], [10.411, 8.058, 9.923], [4.19, 2.051, 8.033], [7.878, 3.098, 6.017], [6.179, 1.157, 16.679], [2.492, 7.74, 18.006], [7.734, 2.556, 20.109], [2.622, 9.804, 15.101], [0.921, 3.631, 24.11], [9.528, 8.017, 18.539], [4.423, 3.631, 24.11], [0.922, 8.88, 24.11], [9.674, 1.222, 22.101], [6.135, 5.216, 18.328], [2.718, 5.23, 18.662], [7.923, 8.879, 24.11], [2.912, 1.124, 19.901], [4.328, 8.742, 18.029], [7.942, 9.165, 18.859], [4.424, 8.88, 24.11], [6.178, 6.613, 19.987], [6.174, 9.197, 22.29], [6.171, 1.224, 22.101], [9.674, 9.196, 22.29], [4.52, 0.024, 20.478], [9.012, 5.513, 17.836], [4.335, 4.05, 18.837], [2.672, 7.729, 23.681], [4.42, 6.439, 24.048], [5.168, 9.741, 16.287], [9.674, 2.48, 23.683], [5.839, 2.587, 18.266], [4.423, 5.064, 22.58], [7.925, 3.63, 24.111], [7.925, 6.438, 24.051], [4.424, 1.19, 24.057], [2.504, 6.694, 19.982], [2.673, 3.949, 22.292], [3.006, -0.238, 18.421], [6.394, 0.125, 18.375], [9.674, 3.944, 22.288], [6.173, 2.479, 23.684], [9.674, 7.729, 23.682], [9.408, 0.252, 18.298], [0.923, 6.438, 24.054], [4.424, -0.182, 22.585], [2.667, 6.475, 22.097], [4.574, 5.256, 20.478], [0.924, 1.189, 24.056], [4.367, 7.72, 19.841], [4.14, 8.507, 14.818], [6.06, 1.373, 20.02], [2.675, 1.227, 22.102], [8.659, 8.858, 14.171], [9.677, 6.617, 20.002], [2.673, 2.481, 23.685], [1.822, 2.281, 15.804], [7.848, 7.813, 20.38], [7.804, 3.809, 18.54], [6.174, 3.947, 22.292], [6.174, 6.473, 22.098], [9.51, 1.409, 19.948], [0.792, 5.411, 20.466], [6.346, 7.937, 18.341], [7.972, 5.256, 20.301], [7.924, -0.186, 22.583], [0.923, 5.066, 22.581], [9.762, 2.898, 18.626], [0.925, 0.527, 20.192], [7.923, 1.188, 24.052], [0.925, -0.183, 22.584], [2.614, 7.221, 14.655], [7.925, 5.064, 22.581], [9.676, 6.472, 22.099], [6.173, 7.73, 23.68], [2.674, 9.201, 22.293], [4.363, 2.575, 20.294], [10.451, 4.304, 16.127], [8.701, 9.625, 15.558], [7.779, 2.725, 16.772], [8.506, 5.82, 15.428], [10.182, -0.598, 15.786], [2.405, 5.971, 16.486], [7.933, 0.044, 20.452], [3.716, 8.99, 12.863], [7.939, 0.458, 15.529], [0.929, 7.942, 20.157], [8.021, 8.73, 16.58], [2.856, 1.199, 14.019], [9.68, 5.604, 16.373], [3.779, 4.113, 16.636], [9.914, 2.066, 16.523], [0.998, 7.365, 12.183], [0.86, 9.286, 18.322], [6.69, 6.751, 16.431], [4.467, 7.242, 16.494], [0.996, 8.598, 13.945], [2.886, 2.428, 18.265]]}, "notes_on_the_results": {"known_limit": "Where our DFT code holds a lanthanide's 4f shell in the core, it uses pslibrary's PAW files with an added f projector. That projector was set by agreement with VASP, so a repeat in VASP isn't wholly independent. "}, "run_times": ["melt and quench of 2 cells with the learned potential PET-MAD, 64 runs (166 atoms): 2,978 to 6,451 s each on 4 vCPUs (AMD EPYC, Intel Xeon).", "r²SCAN relaxation in our DFT code, 128 runs (166 atoms): 169 to 1,270 s each on 16 vCPUs (AMD EPYC, Intel Xeon).", "HSE06 single point in our DFT code, 3 runs (166 atoms): 434 to 578 s each on 16 vCPUs (AMD EPYC)."]}